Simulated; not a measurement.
{"formula": "Ti4Mo2Au3C3", "space_group": "C2/c", "property": "orbital make-up of the electronic states", "method": {"name": "r²SCAN, with Löwdin's projections of the states", "program": "our DFT code", "known_error": "In our tests on 61 crystals, our DFT code and VASP agreed within 0.05 eV on a centre and 1 point on a share nine times in ten, but another choice of orbitals often changes a share by 10 to 60% of itself, and typically moves a centre by 0.1 eV, or by 0.3 for an early metal's d and 0.7 for a metal's p."}, "notes": ["Our DFT code projects the states on free atoms' orbitals, made orthogonal by Löwdin's method, and our own script averages over energy, so counts and shares are approximate.", "A shell's centre is the mean energy of the middle 80% of its filled states, over all its element's atoms, and its marks are the means around their 10% and 90% points. Its count includes its share of the bonds, so a formally empty shell has one too.", "Energies are from the Fermi level, and states are counted down to −12 eV, or −17 for Ti 3d, Mo 4d and C 2p. A shell may have gaps between its marks, so its centre is a mean and needn't be a level. Weight in a distant band can pull a mark far out, and the centre too.", "Densities of states are of both spins, and are converged to about 5%, except beside narrow peaks and in dips. Those at the Fermi level are averaged over about 0.1 eV, so beside a steep edge they take in its tail.", "The rest of the states lies in shells that aren't named, such as most elements' outer s, or in no orbital, as between the atoms. Most metals' empty p shells aren't projected on, so their neighbours' counts and shares take in part of that weight.", "These states are calculated without spin–orbit coupling, which would split Au 5d."], "values": {"filled_shells": {"Ti 3d": {"electrons_per_atom": 2.8, "centre_eV": -2.62, "lower_mark_eV": -6.8, "upper_mark_eV": -0.4}, "Mo 4d": {"electrons_per_atom": 5.1, "centre_eV": -3.26, "lower_mark_eV": -7.5, "upper_mark_eV": -0.7}, "Au 5d": {"electrons_per_atom": 9.6, "centre_eV": -4.8, "lower_mark_eV": -6.0, "upper_mark_eV": -3.1}, "C 2p": {"electrons_per_atom": 3.3, "centre_eV": -4.36, "lower_mark_eV": -6.0, "upper_mark_eV": -2.8}}, "states_at_the_fermi_level_per_eV_per_atom": 0.46, "mean_states_per_eV_per_atom_in_ranges_from_the_fermi_level": {"−1.5 to 0 eV": 0.62, "−0.3 to 0 eV": 0.47, "0 to 0.3 eV": 0.58, "0 to 1.5 eV": 0.62}, "shares_at_the_fermi_level_percent": {"Ti 3d": 50, "Mo 4d": 24, "Au 5d": 7, "C 2p": 4, "the rest": 15}, "states_at_the_fermi_level_per_eV_per_atom_of_its_element": {"Ti 3d": 0.7, "Mo 4d": 0.68, "Au 5d": 0.13, "C 2p": 0.068}}, "structure": {"cell": {"a": 9.171, "b": 5.32, "c": 13.891, "beta": 102.52}, "sites": [["Ti", "8f", 0.1121, 0.0796, 0.0879], ["Ti", "8f", 0.2196, 0.0859, 0.412], ["Mo", "8f", 0.0606, 0.4146, 0.922], ["Au", "4e", 0, 0.9041, 0.25], ["Au", "8f", 0.161, 0.4203, 0.2488], ["C", "4c", 0.25, 0.25, 0], ["C", "8f", 0.0851, 0.244, 0.5]], "relaxed_in": "r²SCAN", "starting_structure": "a calculated one from the Open Quantum Materials Database"}, "ground_state": {"method": "r²SCAN", "program": "our DFT code", "energy_above_hull_meV_per_atom": 71, "magnetic_order": "none"}, "notes_on_the_results": {"notes": ["Within 1.5 eV of the Fermi level the density of states, per eV and atom and averaged over about 0.1 eV, is highest (0.95) at −0.85 eV. It stays above half of that from −1.88 to −0.58 eV, which reaches beyond those 1.5 eV. Within 1.5 eV of the Fermi level it is lowest (0.45) at −0.55 eV."]}, "run_times": {"this_property": ["Our DFT code, r²SCAN single point with density of states (24 atoms, 192 k-points, 980-point k-mesh for the density of states): 96 s on 16 vCPUs (AMD EPYC)."]}}